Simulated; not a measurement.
{"formula": "MgZnSn2As4", "space_group": "I-4", "property": "lattice thermal conductivity", "of": {"temperature_K": 300}, "method": {"name": "the phonons' Boltzmann equation with three-phonon, four-phonon and isotope scattering, and wave-like tunnelling between branches, on forces from r²SCAN+rVV10", "program": "The DFT code, phono3py 4.13 and FourPhonon 1.3, with our own scripts for the force constants", "known_error": "In our test of r²SCAN near 300 K on 44 crystals that are bonded in three dimensions, it lay typically 13% above single crystals' measured values and 50% above polycrystals', and one in ten was off by a factor of 2."}, "notes": ["Mg and Zn are ordered here on sites with like surroundings, over which a real sample may mix them at random. The conductivity is the ordered model's. Scattering by disorder is left out, so the disordered alloy's may be several times lower, above all where it mixes unlike masses.", "The conductivity is a mean over directions, for the perfect lattice as it is at 0 K, whether or not that survives to this temperature.", "The force constants were fitted to the forces in 178 randomly displaced supercells, with Born charges found by perturbation theory with r²SCAN.", "The strongest bonds set the cubic forces' share, which says little of a loosely held atom.", "The carriers' medians are weighted by the heat that each mode carries, and that of the free path needn't be the product of the other two. These medians follow whichever modes still carry the heat, so more scattering can raise them.", "Branches are counted from the lowest at each wavevector.", "The phonons' mesh has 1,210 wavevectors, and a listed mode's share of the heat is that of all its equivalent wavevectors together. The modes nearest Γ also stand for the longer waves that the mesh misses, so their shares, and those of the lowest frequencies, depend on the mesh.", "Tunnelling between branches is in the conductivity, and is left out of the shares of the heat and of the medians.", "The grains' walls are taken to scatter every phonon. The values by axis within one grain have the bulk crystal's tunnelling.", "An element's sites are numbered in the order in which the structure lists them.", "Wavevectors q are in the reciprocal axes of the conventional cell.", "The values leave out spin–orbit coupling."], "caution": "The crystal's structure or ground state is in some doubt; see the notes after the results.", "structure": {"cell": {"a": 5.942, "c": 11.848}, "sites": [["Mg", "2a", 0, 0, 0], ["Zn", "2c", 0, 0.5, 0.25], ["Sn", "2b", 0, 0, 0.5], ["Sn", "2d", 0, 0.5, 0.75], ["As", "8g", 0.2376, 0.2593, 0.1288]], "relaxed_in": "r²SCAN+rVV10", "starting_structure": "a calculated one from the Open Quantum Materials Database"}, "values": {"conductivity_W_per_m_K": 12, "conductivity_by_axis_W_per_m_K": {"a": 12, "b": 12, "c": 12}, "isotopically_pure_conductivity_W_per_m_K": 13, "conductivity_in_100_nm_grains_W_per_m_K": 4.9, "conductivity_by_axis_within_one_100_nm_grain_W_per_m_K": {"a": 5.0, "b": 5.0, "c": 4.7}, "frequency_below_which_heat_is_carried_in_100_nm_grains_cm-1": {"50%": 52, "90%": 122}, "percent_of_heat_by_the_lowest_three_branches_in_100_nm_grains": 61, "lattice_thermal_diffusivity_mm2_per_s": 8.3, "isochoric_heat_capacity_MJ_per_m3_K": 1.49, "heat_carriers": {"median_free_path_nm": 210, "median_speed_km_per_s": 2.1, "median_lifetime_ps": 87, "percent_of_heat_capacity_that_carries_half_the_heat": 0.87}, "frequency_below_which_heat_is_carried_cm-1": {"50%": 37, "90%": 83}, "percent_of_heat_by_frequency_cm-1": {"0 to 20": 15, "20 to 40": 40, "40 to 60": 27, "60 to 80": 7, "80 to 100": 4, "100 to 120": 3, "over 120": 4}, "percent_of_heat_by_branch": {"1": 30, "2": 30, "3": 22, "4": 2, "5": 2, "6": 2, "7 to 24": 12}, "modes_that_carry_the_most_heat": [{"branch": 3, "at": "q = (1/11, 0, 1/5)", "equivalent_wavevectors": 8, "frequency_cm-1": 34, "speed_km_per_s": 4.2, "lifetime_ps": 130, "percent_of_heat": 4.1}, {"branch": 3, "at": "q = (1/11, 0, 0)", "equivalent_wavevectors": 4, "frequency_cm-1": 21, "speed_km_per_s": 4.0, "lifetime_ps": 230, "percent_of_heat": 3.6}, {"branch": 2, "at": "q = (1/11, 0, 0)", "equivalent_wavevectors": 4, "frequency_cm-1": 14, "speed_km_per_s": 2.7, "lifetime_ps": 530, "percent_of_heat": 3.5}, {"branch": 1, "at": "q = (1/11, 0, 0)", "equivalent_wavevectors": 4, "frequency_cm-1": 13, "speed_km_per_s": 2.6, "lifetime_ps": 410, "percent_of_heat": 2.5}, {"branch": 3, "at": "q = (1/11, 1/11, 1/5)", "equivalent_wavevectors": 8, "frequency_cm-1": 43, "speed_km_per_s": 4.3, "lifetime_ps": 81, "percent_of_heat": 2.3}, {"branch": 2, "at": "q = (1/11, 0, 1/5)", "equivalent_wavevectors": 8, "frequency_cm-1": 21, "speed_km_per_s": 2.7, "lifetime_ps": 180, "percent_of_heat": 2.3}, {"branch": 1, "at": "q = (1/11, 0, 1/5)", "equivalent_wavevectors": 8, "frequency_cm-1": 14, "speed_km_per_s": 1.9, "lifetime_ps": 350, "percent_of_heat": 2.1}, {"branch": 3, "at": "q = (0, 0, 1/5)", "equivalent_wavevectors": 2, "frequency_cm-1": 23, "speed_km_per_s": 4.1, "lifetime_ps": 200, "percent_of_heat": 1.9}], "heat_capacity_weighted_anharmonic_linewidth_percent_of_frequency": 0.81, "cubic_forces_at_classical_thermal_displacements_percent_of_harmonic": 18, "four_phonon_percent_of_heat_carrying_phonons_scattering": 11, "tunnelling_percent_of_conductivity": 1}, "ground_state": {"method": "r²SCAN+rVV10", "program": "dft", "energy_above_hull_meV_per_atom": 8, "magnetic_order": "none"}, "notes_on_the_results": {"notes": ["The conductivity would be 13% higher without four-phonon scattering, and 1% lower in the relaxation-time approximation.", "Our own correction for the longest sound waves, which phono3py's mesh samples poorly, gives 13% of the conductivity.", "By the fitted force constants, the lowest optical mode at Γ is 62 cm⁻¹, moving the atoms mostly perpendicular to c, with 43% of its kinetic energy on As, 35% on Sn (22% on Sn1 and 13% on Sn2) and 16% on Zn; and the lowest mode of the waves that double the cell, at q = (1/2, 1/2, 0), is 45 cm⁻¹, with 45% of its kinetic energy on Sn (29% on Sn1 and 16% on Sn2), 41% on As and 13% on Zn.", "A separate calculation of its harmonic spectrum, by frozen waves, found no imaginary mode at its own wavevectors.", "The remaining notes are on the crystal's structure and ground state.", "At its size, the gap in r²SCAN+rVV10 is typically 20 to 40% too narrow, by our tests, and can be under half the real one."]}, "run_times": {"this_property": ["Drawing of randomly displaced supercells: 1 s on 4 vCPUs (AMD EPYC).", "r²SCAN+rVV10 single point, 144 runs: from 8 s (32 atoms, 2×2×2 k-mesh) to 25 s (40 atoms, 12 k-points) on 16 vCPUs (AMD EPYC), summing to 31 min.", "r²SCAN+rVV10 single point, 38 runs (24 atoms): from 21 s (9 k-points) to 32 s (12 k-points) on 4 vCPUs (AMD EPYC), summing to 17 min.", "r²SCAN DFPT permittivity and Born charges with their ground state (8 atoms, 200 k-points, further k-points of its own for the field's response): 70 s on 16 vCPUs (AMD EPYC).", "phono3py and FourPhonon, phonon Boltzmann transport with three-phonon scattering and randomly sampled four-phonon processes, after a fit of force constants to given forces (8 atoms, 1,210 three-phonon q-points): 4.2 min on 16 vCPUs (AMD EPYC).", "Together these used 11 vCPU-hours."]}}